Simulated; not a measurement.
{"formula": "La2MgPd4P3", "space_group": "P-4m2", "property": "electric field gradients and quadrupole couplings", "method": {"name": "r²SCAN", "program": "dft", "known_error": "In our tests on 74 crystals, 83 quadrupole couplings of various elements lay typically 10% from the measured ones, and within 25% four times in five, though small ones can be far off."}, "notes": ["The gradients are for atoms at rest. Vzz is the tensor's principal value of largest size. A coupling is the size of eQVzz/h, for the isotope's tabulated quadrupole moment Q (Stone, IAEA, INDC(NDS)-0833, 2021). A site's number counts its element's sites in the structure's order."], "caution": "Some of these results are doubtful; see the notes after them.", "structure": {"cell": {"a": 4.171, "c": 10.624}, "sites": [["La", "2g", 0, 0.5, 0.2682], ["Mg", "1a", 0, 0, 0], ["Pd", "1c", 0.5, 0.5, 0.5], ["Pd", "1d", 0, 0, 0.5], ["Pd", "2g", 0, 0.5, 0.8578], ["P", "1b", 0.5, 0.5, 0], ["P", "2g", 0, 0.5, 0.6328]], "relaxed_in": "r²SCAN", "starting_structure": "a calculated one from the Alexandria database"}, "values": {"sites": {"La": {"Vzz_1e21_V_per_m2": 6.64, "asymmetry": 0.81, "Vzz_axis": "along c", "isotope": "139La", "quadrupole_coupling_size_MHz": 33.1, "highest_NQR_line_MHz": 6.58}, "Mg": {"Vzz_1e21_V_per_m2": -0.14, "asymmetry": 0.0, "isotope": "25Mg", "quadrupole_coupling_size_MHz": 0.689, "highest_NQR_line_MHz": 0.207}, "Pd1": {"Vzz_1e21_V_per_m2": null}, "Pd2": {"Vzz_1e21_V_per_m2": null}, "Pd3": {"Vzz_1e21_V_per_m2": null}, "P1": {"Vzz_1e21_V_per_m2": -1.86, "asymmetry": 0.0}, "P2": {"Vzz_1e21_V_per_m2": -2.33, "asymmetry": 0.75}}}, "ground_state": {"method": "r²SCAN", "program": "dft", "energy_above_hull_meV_per_atom": 114, "magnetic_order": "none"}, "notes_on_the_results": {"notes": ["In 10²¹ V/m², Vzz comes out as +2.44 (asymmetry 0.00) at Pd1, +0.57 (asymmetry 0.00) at Pd2 and +13.1 (asymmetry 0.26) at Pd3. That isn't given as a value, since it's what is left of large parts that cancel, on which our codes have disagreed.", "At Mg, P1 and P2, a coarser mesh of k-points may change the gradient by up to a quarter, or by 0.04 × 10²¹ V/m² where it is small.", "Where the asymmetry is near 1, Vzz's sign and axis say little."]}, "run_times": {"this_property": ["r²SCAN single point with electric field gradients (10 atoms, 2,250 k-points): 38 s on 16 vCPUs (Intel Xeon).", "r²SCAN single point with electric field gradients (10 atoms, 968 k-points): 37 s on 4 vCPUs (AMD EPYC).", "Together these used 13 vCPU-minutes."]}}